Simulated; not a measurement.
{"formula": "LaTiAsO2", "space_group": "Cmcm", "property": "optical response and colour of a metal", "method": {"name": "r²SCAN", "program": "dft", "known_error": "In our tests on 21 metals, its reflectance near 633 nm missed the measured one by 4 percentage points in the median, but by 19 to 28 in copper, TiN and AuAl₂, and in an earlier test by 38 in VN."}, "notes": ["The spectrum is that of independent particles, without local fields or spin–orbit coupling. The free electrons' damping isn't calculated, but taken as 0.1 eV. The transitions between bands are smeared by 0.1 eV, and their lifetimes, which would smooth peaks and dips, are left out.", "A reflectance is a flat surface's at normal incidence, and the colour is that of its mirror reflection in daylight. They and ε are means over polarisations. The film is free-standing and has that mean ε, and the sunlight is AM1.5G. The sphere is far smaller than the wavelength, and a value for a range is a mean over photon energy."], "caution": "Some of these results are doubtful; see the notes after them.", "values": {"unscreened_plasma_energy_of_free_electrons_eV": null, "polarisation_of_plasmon_and_onset": "none, as they are those of the mean ε", "lowest_plasmon_eV": null, "interband_onset_eV": null, "reflectance_percent": {"450 nm": 38, "550 nm": 33, "633 nm": 34, "650 nm": 34}, "permittivity_at_633_nm": {"ε1": 9.2, "ε2": 6.8}, "interband_ε2": {"0.5 eV": 12, "0.75 eV": 11, "1 eV": 8.8, "1.25 eV": 6.8, "1.5 eV": 5.7, "2 eV": 6.7, "3 eV": 11, "5 eV": 5.4}, "colour_CIELAB": {"L*": 64, "a*": 3, "b*": -6, "C*": 7}, "sunlight_absorbed_by_an_opaque_piece_percent": 65, "daylight_through_a_10_nm_film_percent": 49, "width_of_hyperbolic_range_eV": 0.0, "absorption_of_a_small_sphere_in_water_um2_per_um3": {"400 to 700 nm": 7.8, "700 to 1350 nm": 3.9}, "mean_interband_ε2_from_800_to_2500_nm": 8.7}, "structure": {"cell": {"a": 3.796, "b": 11.726, "c": 7.131}, "sites": [["La", "4c", 0, 0.2733, 0.25], ["Ti", "4a", 0, 0, 0], ["As", "4c", 0, 0.5441, 0.25], ["O", "8f", 0, 0.1583, 0.5503]], "relaxed_in": "r²SCAN", "starting_structure": "a guess, made by putting other elements into another crystal's structure, and relaxing or resizing it with learned potentials"}, "ground_state": {"method": "r²SCAN", "program": "dft", "energy_above_hull_meV_per_atom": 0, "magnetic_order": "none"}, "notes_on_the_results": {"notes": ["In this method it is a semimetal, whose few free carriers depend on how the Fermi level is smeared. Their plasma energy comes out about 0.7 eV (0.7 along a, 0.1 along b and 1.1 along c), which is too rough to count as a value, and the plasmon gets none either.", "Up to 8 eV, the mean ε₂ of the transitions between bands has local peaks of 14 at 3.2 eV and 7.5 at 5.8 eV. It is already over 1 at 0.3 eV, the lowest energy that is looked at, so no onset is given.", "At 633 nm, by axis, ε is 9.0 + 8.8i along a, 10 + 0.37i along b and 8.3 + 11i along c. Depending on the polarisation, it reflects 35% along a, 27% along b and 38% along c, a contrast of 11 points.", "Between 0.5 and 5 eV, a small sphere of it in water absorbs with its most prominent peak at 4.91 eV, where its cross-section for each volume is 65 μm² per μm³ and ε is −0.72 + 4.4i for the polarisation that absorbs most. The sphere's plasmon needs ε₁ near −3.5 and a small ε₂.", "From 3.24 eV to 5.10 eV, ε₁ is negative for one polarisation and positive for another, and that is the widest of several such stretches. But to count as hyperbolic it has to be larger in size than ε₂ in both, and no such range is 0.05 eV wide. Within that stretch it comes nearest at 3.64 eV, where ε is −3.5 + 9.0i along a, 7.3 + 8.5i along b and −2.0 + 8.5i along c.", "Correlation, which makes the electrons of a narrow d band heavier, is left out, so the real plasma energies are probably lower. r²SCAN misplaces the f levels of La, so the transitions from or to them are unreliable.", "The remaining notes are on the crystal's structure and ground state.", "The ground state's bands, in r²SCAN, touch or overlap only slightly, and that functional can close a real gap."]}, "run_times": {"this_property": ["r²SCAN single point with independent-particle optics (10 atoms, 400 k-points, 83 empty bands): 43 min on 4 vCPUs (AMD EPYC)."]}}